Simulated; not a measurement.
{"formula": "MgSiO3", "space_group": "R-3", "property": "point defect", "of": {"defect": "F on O's site"}, "method": {"name": "HSE06 supercell at one k-point, with the atoms held where r²SCAN left them after a search in PBEsol, and corrected for its size", "program": "VASP 6.6.1, with our DFT code for the band gap and the permittivities, and pydefect 0.10.1 for the correction"}, "notes": ["Charges from +1 to −1 were calculated, in a supercell of 80 atoms whose images lie 9.5 Å apart. There, at one mean-value k-point, away from Γ, VASP relaxed eleven defect structures with PBEsol, and then, with r²SCAN, the best at each charge that the defect held. A relaxation stops, often at its first step in the second functional, once it is predicted to gain under 4 meV more in the first or 8 meV in the second, and that gain is counted. One that runs out of steps may have up to 50 meV left. The size correction (after Kumagai and Oba) uses a static permittivity of 9.2 to 9.3 by axis.", "Only the nearest neighbours are listed, so longer bonds may be left out.", "The remaining notes are on the crystal's structure and ground state.", "The gap in r²SCAN is typically 20 to 30% too narrow, by our tests."], "caution": "Some of these results are doubtful; see the notes after them.", "structure": {"cell": {"a": 4.731, "c": 13.562}, "sites": [["Mg", "6c", 0, 0, 0.1404], ["Si", "6c", 0, 0, 0.3422], ["O", "18f", 0.0113, 0.3807, 0.9264]], "relaxed_in": "r²SCAN", "starting_structure": "a calculated one from the Materials Project"}, "values": {"host_band_gap_eV": 8.13, "stable_charges": [1, -1], "transition_levels": [{"charges": "+1/-1", "above_valence_band_eV": 6.88, "below_conduction_band_eV": 1.26}]}, "ground_state": {"method": "r²SCAN", "program": "our DFT code", "energy_above_hull_meV_per_atom": 109, "magnetic_order": "none"}, "notes_on_the_results": {"notes": ["VASP then ran HSE06 on three of the defect's structures and on the perfect cell, with the atoms held. Those are the states that were stable in r²SCAN or might become so, and the hybrid hasn't tested any other charge. The valence-band top is the perfect cell's highest level, moved by r²SCAN's step from its k-point to the true top, and the gap of 8.1 eV is HSE06's by our DFT code.", "As the Fermi level rises through the gap, the defect's charge goes from +1 to −1. (+1/−1) lies 6.88 eV above the valence-band top and 1.26 eV below the conduction-band bottom. It takes more than one electron at once (negative U), and there the charge 0 lies 0.49 eV higher.", "Counting from the valence-band top, the study from r²SCAN's energies, in the same gap, has (+1/−1) at 6.87 eV.", "At a charge of +1, it has 2 Si at 1.93 to 2.16 Å and 2 Mg at 1.99 to 2.22 Å, where O had 2 Si at 1.76 to 1.83 Å and 2 Mg at 1.99 to 2.17 Å. At a charge of −1, it has 2 Mg at 1.84 to 1.93 Å and 1 Si at 2.06 Å, where O had 2 Si at 1.76 to 1.83 Å and 2 Mg at 1.99 to 2.17 Å (of which 1 Si is now 2.74 Å away), and lies 0.9 Å off the site.", "HSE06 often makes so wide a gap too narrow, by a few tenths of an eV or, in the widest, by over 2 eV, so levels may lie further from one edge or both than is given, and one just inside the true gap may be missed.", "The remaining notes are on the crystal's structure and ground state.", "The crystal lies 109 meV per atom above another structure of this formula, a measured one (COD 1548551) in space group P2_1/c."], "on_the_method": {"known_error": "Twenty donors' levels were 0.13 eV from measured ones on average, but the eight deeper than 0.1 eV were 0.3 off and the worst 1.2."}}, "run_times": {"this_property": ["Our DFT code, r²SCAN single point (10 atoms, 100 k-points): 5 s on 4 vCPUs (AMD EPYC).", "Our DFT code, HSE06 single point with band energies (10 atoms, 4×4×4 k-mesh, bands at 1 k-point): 11 s on 16 vCPUs (AMD EPYC).", "Our DFT code, r²SCAN single point with band energies (10 atoms, 6×6×6 k-mesh, bands at 4 k-points): 7 s on 4 vCPUs (AMD EPYC).", "Our DFT code, r²SCAN DFPT Γ-point phonons, permittivity and Born charges with their ground state (10 atoms, 100 k-points, further k-points of its own for the field's response): 11 s on 16 vCPUs (AMD EPYC).", "pydefect, finite-size charge corrections, 12 runs: 1 to 2 s each on 4 vCPUs (AMD EPYC), summing to 23 s.", "Its runs, timed or not, include those on the perfect crystal, and the semilocal search for the defect's structures."]}}